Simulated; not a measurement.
{"formula": "Fe5Te4", "space_group": "C2/m", "property": "magnetic moments under pressure", "method": {"name": "r²SCAN, from cells of slightly less and more volume with the shape and atoms relaxed, at 0 K", "program": "dft", "known_error": "In our tests of r²SCAN on three strongly magnetic metals, the net moment's fall with pressure was within 12% of the measured one in two of them, but three times too small in YFe₂, and in 29 crystals whose d ln m/d ln V was 1 or more, another meta-GGA found no magnetic order in half, and typically differed by a factor of two in the rest."}, "notes": ["The values leave out spin–orbit coupling.", "The remaining notes are on the crystal's structure and ground state.", "r²SCAN can give a metal moments that are too large, or that the real one lacks, and can choose the wrong order.", "r²SCAN puts the magnetic metals Cr, Fe and Co too low in energy beside many of their compounds, so this crystal's energy above the hull may be too high."], "caution": "Some of these results are doubtful; see the notes after them.", "structure": {"cell": {"a": 13.273, "b": 4.034, "c": 9.403, "beta": 133.79}, "sites": [["Fe", "2a", 0, 0, 0], ["Fe", "4i", 0.337, 0, 0.7409], ["Fe", "4i", 0.4136, 0, 0.0614], ["Te", "4i", 0.0718, 0, 0.3491], ["Te", "4i", 0.2739, 0, 0.1992]], "relaxed_in": "r²SCAN", "starting_structure": "a calculated one from the Alexandria database"}, "values": {"log_moment_slope_with_log_volume": 0.34, "hydrostatic_bulk_modulus_GPa": 50.9}, "ground_state": {"method": "r²SCAN", "program": "dft", "energy_above_hull_meV_per_atom": 51, "magnetic_order": "antiferromagnetic"}, "notes_on_the_results": {"notes": ["With 2% less and more volume (steps of 0.02 in ln V), and the shape and atoms relaxed, in the same magnetic order, the pressure changes by +1.11 and −0.92 GPa, which is a bulk modulus of 50.9 GPa. Each 1% of volume changes a by 0.36%, b by 0.19% and c by 0.38%, and the angles too.", "The integral of the spin density's size, which is 1.75 μB per atom, changes by −0.67% when squeezed and by +0.67% when stretched, so d ln m/d ln V is 0.34.", "Its elastic constants didn't settle whether the structure is mechanically stable, and these results are for it with its symmetry kept."]}, "run_times": {"this_property": ["r²SCAN relaxation in a fixed cell, 9 runs (18 atoms, 240 k-points, spin-polarised): from 85 s (3 steps) to 6.0 min (4 steps) on 16 vCPUs (Intel Xeon), summing to 27 min."]}}